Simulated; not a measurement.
{"formula": "NiPt", "space_group": "P2/m", "property": "orbital make-up of the electronic states", "method": {"name": "r²SCAN, with Löwdin's projections of the states", "program": "our DFT code", "known_error": "In our tests on 61 crystals, our DFT code and VASP agreed within 0.05 eV on a centre and 1 point on a share nine times in ten, but another choice of orbitals often changes a share by 10 to 60% of itself, and typically moves a centre by 0.1 eV, or by 0.3 for an early metal's d and 0.7 for a metal's p."}, "notes": ["Our DFT code projects the states on free atoms' orbitals, made orthogonal by Löwdin's method, and our own script averages over energy, so counts and shares are approximate.", "A shell's centre is the mean energy of the middle 80% of its filled states, over all its element's atoms, and its marks are the means around their 10% and 90% points. Its count includes its share of the bonds, so a formally empty shell has one too.", "Energies are from the Fermi level, and states are counted down to −12 eV. A shell may have gaps between its marks, so its centre is a mean and needn't be a level. Weight in a distant band can pull a mark far out, and the centre too.", "Densities of states are of both spins, and are converged to about 5%, except beside narrow peaks and in dips. Those at the Fermi level are averaged over about 0.1 eV, so beside a steep edge they take in its tail.", "The rest of the states lies in shells that aren't named, such as most elements' outer s, or in no orbital, as between the atoms. Most metals' empty p shells aren't projected on, so their neighbours' counts and shares take in part of that weight.", "These states are calculated without spin–orbit coupling, which would split Pt 5d.", "The remaining notes are on the crystal's structure and ground state.", "r²SCAN can give a metal moments that are too large, or that the real one lacks, and can choose the wrong order."], "caution": "The crystal's structure or ground state is in some doubt; see the notes after the results.", "values": {"filled_shells": {"Ni 3d": {"electrons_per_atom": 8.7, "centre_eV": -2.15, "lower_mark_eV": -4.4, "upper_mark_eV": -0.6}, "Pt 5d": {"electrons_per_atom": 9.0, "centre_eV": -3.63, "lower_mark_eV": -6.1, "upper_mark_eV": -0.9}}, "states_at_the_fermi_level_per_eV_per_atom": 0.67, "mean_states_per_eV_per_atom_in_ranges_from_the_fermi_level": {"−1.5 to 0 eV": 1.61, "−0.3 to 0 eV": 0.95, "0 to 0.3 eV": 0.68, "0 to 1.5 eV": 0.62}, "shares_at_the_fermi_level_percent": {"Ni 3d": 53, "Pt 5d": 35, "the rest": 12}, "states_at_the_fermi_level_per_eV_per_atom_of_its_element": {"Ni 3d": 0.71, "Pt 5d": 0.47}}, "structure": {"cell": {"a": 6.482, "b": 2.703, "c": 9.047, "beta": 91.53}, "sites": [["Ni", "1a", 0, 0, 0], ["Ni", "1c", 0, 0, 0.5], ["Ni", "2m", 0.3384, 0, 0.3275], ["Ni", "2n", 0.3324, 0.5, 0.088], ["Pt", "2m", 0.3351, 0, 0.8485], ["Pt", "2n", 0.0193, 0.5, 0.2522], ["Pt", "2n", 0.3309, 0.5, 0.5797]], "relaxed_in": "r²SCAN", "starting_structure": "a calculated one from the Alexandria database"}, "ground_state": {"method": "r²SCAN", "program": "our DFT code", "energy_above_hull_meV_per_atom": 29, "magnetic_order": "ferromagnetic"}, "notes_on_the_results": {"notes": ["Within 1.5 eV of the Fermi level the density of states, per eV and atom and averaged over about 0.1 eV, is highest (2.06) at −1.05 eV. Within 1.5 eV of the Fermi level it is lowest (0.27) at the upper end of that range.", "The remaining notes are on the crystal's structure and ground state.", "The crystal lies 29 meV per atom above another structure of this formula, one from the Materials Project in space group P4/mmm."]}, "run_times": {"this_property": ["Our DFT code, r²SCAN single point with density of states (12 atoms, 312 k-points, 1,920-point k-mesh for the density of states, spin-polarised): 2.5 min on 16 vCPUs (AMD EPYC)."]}}